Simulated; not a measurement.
{"formula": "ScPtZn", "space_group": "Cmcm", "property": "Bader charges", "method": {"name": "r²SCAN, with Bader's analysis of the density", "program": "our DFT code", "known_error": "In our tests on over 100 crystals, our DFT code's and VASP's mean charges of an element differed by 0.01 e in the median, and by about 0.3 e at most, in perchlorates, where our DFT code's match a calculation with all the electrons."}, "notes": ["A Bader charge is not an oxidation state: in a salt it's usually smaller, and in an alloy it also counts how the atoms share the space.", "Our own script averages the atoms' charges, and gives any maximum of the density on a bond between two like atoms of a non-metal or metalloid to those atoms.", "Electrons between the atoms, as in an electride, count as an atom's unless the density has a maximum there.", "The values leave out spin–orbit coupling."], "caution": "The crystal's structure or ground state is in some doubt; see the notes after the results.", "structure": {"cell": {"a": 4.226, "b": 9.267, "c": 5.241}, "sites": [["Sc", "4c", 0, 0.2896, 0.25], ["Pt", "4c", 0, 0.5989, 0.25], ["Zn", "4a", 0, 0, 0]], "relaxed_in": "r²SCAN", "starting_structure": "a calculated one from the Materials Project"}, "values": {"mean_charges_e": {"Sc": 1.66, "Pt": -1.78, "Zn": 0.12}, "mean_basin_volumes_Å3": {"Sc": 10.8, "Pt": 26.0, "Zn": 14.5}}, "ground_state": {"method": "r²SCAN", "program": "our DFT code", "energy_above_hull_meV_per_atom": 0, "magnetic_order": "none"}, "notes_on_the_results": {"notes": ["The remaining notes are on the crystal's structure and ground state.", "Learned potentials relaxed some other structures of this formula and put them higher, and DFT didn't calculate them, so one may still be lower."]}, "run_times": {"this_property": ["Our DFT code, r²SCAN single point with Bader charges (6 atoms, 960 k-points): 21 s on 4 vCPUs (AMD EPYC)."]}}